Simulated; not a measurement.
{"formula": "Y4Ni3Ge8", "space_group": "Pmm2", "property": "relaxed structure and formation energy", "method": {"name": "r²SCAN", "program": "dft", "known_error": "On alloys and other crystals with few anions or none in our tests, it missed measured formation enthalpies by 0.05 eV per atom and volumes by 1.5% on average. Its competing phases and elements may have used any of our builds. Put on one zero, their energies agreed within 0.13 meV per atom in nine of ten, but about one magnetic run in fifty ended in another state."}, "notes": ["A learned potential took the relaxation's first steps, and DFT finished it. No distortion of lower symmetry was looked for, except any that an order of spins or orbitals brings, so the crystal may be unstable against one.", "The hull is built from a list of measured and predicted phases of these elements, in the same method. Most of those were relaxed by a learned potential and then loosely by DFT, which in a few left the potential's cell as it was.", "In our tests the cohesive energies of 22 transition metals missed by 0.4 eV per atom on average, and a compound carries its elements' errors in proportion.", "The states at the Fermi level are averaged over about 0.1 eV.", "A label such as Y1 counts that element's sites, in the structure's order.", "The formation energy is relative to hcp Y (ferromagnetic in r²SCAN, unlike the real metal; the moments lower that metal by about 40 meV per Y atom), ferromagnetic fcc Ni and diamond Ge.", "Our list of phases has no other structure of this formula, so none was compared."], "structure": {"cell": {"a": 4.056, "b": 4.095, "c": 16.596}, "sites": [["Y", "1a", 0, 0, 0], ["Y", "1b", 0, 0.5, 0.495], ["Y", "1c", 0.5, 0, 0.7841], ["Y", "1d", 0.5, 0.5, 0.2819], ["Ni", "1a", 0, 0, 0.2033], ["Ni", "1b", 0, 0.5, 0.7104], ["Ni", "1c", 0.5, 0, 0.5665], ["Ge", "1a", 0, 0, 0.3414], ["Ge", "1a", 0, 0, 0.6388], ["Ge", "1b", 0, 0.5, 0.132], ["Ge", "1b", 0, 0.5, 0.8489], ["Ge", "1c", 0.5, 0, 0.1333], ["Ge", "1c", 0.5, 0, 0.4287], ["Ge", "1d", 0.5, 0.5, 0.639], ["Ge", "1d", 0.5, 0.5, 0.941]], "relaxed_in": "r²SCAN", "before_relaxation": {"source": "a guess, made by putting other elements into another crystal's structure, and relaxing or resizing it with learned potentials", "space_group": "Pmm2", "cell": {"a": 4.078, "b": 4.099, "c": 16.551}, "sites": [["Y", "1a", 0, 0, 0], ["Y", "1b", 0, 0.5, 0.4955], ["Y", "1c", 0.5, 0, 0.7843], ["Y", "1d", 0.5, 0.5, 0.2834], ["Ni", "1a", 0, 0, 0.204], ["Ni", "1b", 0, 0.5, 0.7105], ["Ni", "1c", 0.5, 0, 0.5676], ["Ge", "1a", 0, 0, 0.3426], ["Ge", "1a", 0, 0, 0.6392], ["Ge", "1b", 0, 0.5, 0.1339], ["Ge", "1b", 0, 0.5, 0.8494], ["Ge", "1c", 0.5, 0, 0.1347], ["Ge", "1c", 0.5, 0, 0.43], ["Ge", "1d", 0.5, 0.5, 0.6393], ["Ge", "1d", 0.5, 0.5, 0.9418]]}}, "values": {"formation_energy_eV_per_atom": -0.734, "energy_above_hull_meV_per_atom": 2, "cohesive_energy_eV_per_atom": 4.83, "band_gap_eV": 0.0, "states_at_fermi_level_per_eV_per_atom": 0.37, "unenhanced_sommerfeld_coefficient_mJ_per_K2_per_mol_of_atoms": 0.86, "density_g_per_cm3": 6.7, "volume_Å3_per_atom": 18.38, "magnetic_order": "none", "dimensions_of_bonding": 3, "is_polar": true, "nearest_neighbours_Å": {"Ni–Ge": 2.29, "Ge–Ge": 2.49, "Y–Ge": 3.0}, "neighbours": {"Y1": "10 Ge (4 at 3.00, 4 at 3.04 and 2 at 3.24 Å)", "Y2, Y3 and Y4": "10 Ge at 3.05 to 3.31 Å and 4 Ni at 3.12 to 3.16 Å", "Ni1, Ni2 and Ni3": "5 Ge at 2.29 to 2.38 Å and 4 Y at 3.12 to 3.16 Å", "Ge1, Ge4 and Ge6": "1 Ni at 2.29 to 2.30 Å, 2 Ge at 2.49 to 2.54 Å and 6 Y at 3.05 to 3.27 Å", "Ge2 and Ge7": "4 Ni at 2.35 to 2.38 Å, 4 Ge at 2.88 Å and 4 Y at 3.13 to 3.16 Å", "Ge3 and Ge5": "2 Ni at 2.34 to 2.36 Å (120° apart), 4 Ge at 2.88 Å and 4 Y at 3.00 to 3.21 Å", "Ge8": "2 Ge at 2.54 Å (106° apart) and 6 Y (4 at 3.04 and 2 at 3.31 Å)"}, "shortest_distances_of_other_pairs_Å": {"Ni–Ni": 3.74}, "lowest_mixture_of_other_formulas": [{"formula": "YNiGe2", "space_group": "Cmcm", "share_of_atoms": 0.533, "formation_energy_eV_per_atom": -0.745, "structure_is_from": "the Materials Project"}, {"formula": "Y2NiGe4", "space_group": "Amm2", "share_of_atoms": 0.467, "formation_energy_eV_per_atom": -0.726, "structure_is_by_analogy": true}], "energy_above_that_mixture_meV_per_atom": 2}, "notes_on_the_results": {"notes": ["The relaxed crystal is itself among the listed phases, one built by analogy with a form of Tb₄Ni₃Ge₈.", "No lower state came from starting with parallel or opposed spins."]}, "run_times": {"relaxation_and_ground_state": ["The learned potential PET-OMat, first guess at the structure, which DFT may not use (15 atoms): 12 s on 4 vCPUs (AMD EPYC).", "r²SCAN single point, 3 runs (15 atoms): from 23 s (140 k-points, light settings) to 42 s (32 k-points, spin-polarised) on 4 vCPUs (AMD EPYC), summing to 94 s.", "r²SCAN single point, 10 runs: from 12 s (15 atoms, 140 k-points, spin-polarised, light settings) to 76 s (30 atoms, 72 k-points, spin-polarised, light settings) on 16 vCPUs (AMD EPYC), summing to 5.0 min.", "r²SCAN relaxation (15 atoms, 160 k-points, 5 steps): 23 s on 16 vCPUs (AMD EPYC).", "r²SCAN single point with band energies (15 atoms, 160 k-points, bands at 184 k-points): 34 s on 16 vCPUs (AMD EPYC).", "Together these used 1.7 vCPU-hours."]}}